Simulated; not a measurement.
{"formula": "CuGaS2", "space_group": "I-42d", "property": "relaxed structure and ground state", "method": {"name": "revPBE+D3", "program": "dft", "in_general": "The crystal is relaxed with density functional theory in a plane-wave PAW code, using revPBE+D3, with spin. That is revPBE, a GGA functional, with the D3(BJ) correction for dispersion forces. DFT starts from a learned potential's guess (PET-MAD or PET-OMat) where that lies near the starting structure, and from the starting structure too where the guess goes far. A few collinear magnetic orders are tried wherever a moment survives, and the relaxation keeps the starting symmetry unless such an order lowers it. All this is at 0 K, for perfectly ordered crystals, without zero-point energy, spin–orbit coupling or a Hubbard U."}, "structure": {"cell": {"a": 5.279, "c": 10.443}, "sites": [["Cu", "4a", 0, 0, 0], ["Ga", "4b", 0, 0, 0.5], ["S", "8d", 0.2471, 0.25, 0.125]], "relaxed_in": "revPBE+D3", "starting_structure": "a measured one from the Crystallography Open Database", "before_relaxation": {"space_group": "I-42d", "cell": {"a": 5.347, "c": 10.474}, "sites": [["Cu", "4a", 0, 0, 0], ["Ga", "4b", 0, 0, 0.5], ["S", "8d", 0.2538, 0.25, 0.125]]}}, "values": {"volume_Å3_per_atom": 18.19, "density_g_per_cm3": 4.51, "formation_energy_eV_per_atom": -0.575, "band_gap_eV": 0.99, "least_direct_gap_eV": 0.99, "magnetic_order": "none"}, "measured": ["Measured at an unlisted temperature: a = 5.347 Å and c = 10.474 Å (Abrahams and Bernstein, The Journal of Chemical Physics, 1973; COD 9009886). The relaxed volume is 2.8% smaller. In the measured cell, the relaxed fractional coordinates put every atom within 0.04 Å of its measured place."], "notes_on_the_results": {"notes": ["Relaxed CuGaS₂: space group I-42d, 8 atoms in the primitive cell, 18.19 Å³ per atom, 4.51 g/cm³", "Neighbours: Cu has 4 S at 2.27 Å [CuS₄ tetrahedron]. Ga has 4 S at 2.29 Å [GaS₄ tetrahedron]. S has 2 Cu at 2.27 Å and 2 Ga at 2.29 Å. The shortest Cu–Cu distance is 3.71 Å, Cu–Ga 3.71 Å and Ga–Ga 3.71 Å.", "Formation energy: −0.575 eV per atom, from fcc Cu (space group Fm-3m), α-Ga (space group Cmce) and orthorhombic S₈ (space group Fddd).", "Magnetism: no moments survive from a start with parallel spins.", "Band gap (revPBE+D3): 0.99 eV, direct, at Γ."]}, "run_times": {"this_calculation": ["revPBE+D3 single point, 3 runs (8 atoms): from 4 s (256 k-points) to 8 s (75 k-points, spin-polarised) on 4 vCPUs (AMD EPYC), summing to 17 s.", "revPBE+D3 relaxation (8 atoms, 147 k-points, 5 steps): 15 s on 4 vCPUs (AMD EPYC).", "revPBE+D3 single point with band energies, 2 runs (8 atoms, 147 k-points): 4 s (bands at 3 k-points) and 33 s (bands at 90 k-points) on 4 vCPUs (Intel Xeon).", "s-dftd3, D3 dispersion energies at several volumes (8 atoms): 2 s on 4 vCPUs (AMD EPYC).", "Together these used 4.7 vCPU-minutes."]}}